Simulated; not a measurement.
{"formula": "Li3GeF7", "space_group": "Cm", "property": "electric field gradients and quadrupole couplings", "method": {"name": "r²SCAN", "program": "dft", "known_error": "In our tests on 74 crystals, 83 quadrupole couplings of various elements lay typically 10% from the measured ones, and within 25% four times in five, though small ones can be far off."}, "notes": ["The gradients are for atoms at rest. Vzz is the tensor's principal value of largest size. A coupling is the size of eQVzz/h, for the isotope's tabulated quadrupole moment Q (Stone, IAEA, INDC(NDS)-0833, 2021). A site's number counts its element's sites in the structure's order.", "The remaining notes are on the crystal's structure and ground state.", "The gap of a halide in r²SCAN is typically 25 to 35% too narrow, by our tests."], "structure": {"cell": {"a": 6.927, "b": 7.393, "c": 5.07, "beta": 103.28}, "sites": [["Li", "2a", 0, 0, 0], ["Li", "4b", 0.136, 0.2232, 0.6466], ["Ge", "2a", 0.5023, 0, 0.074], ["F", "2a", 0.0397, 0, 0.6592], ["F", "2a", 0.2721, 0, 0.1736], ["F", "2a", 0.7272, 0, 0.9491], ["F", "4b", 0.099, 0.3259, 0.3106], ["F", "4b", 0.4154, 0.1758, 0.8216]], "relaxed_in": "r²SCAN", "starting_structure": "a calculated one from the Alexandria database"}, "values": {"sites": {"Li1": {"Vzz_1e21_V_per_m2": 0.25, "asymmetry": 0.17, "Vzz_axis": "along b", "isotope": "7Li", "quadrupole_coupling_size_MHz": 0.246, "highest_NQR_line_MHz": 0.123}, "Li2": {"Vzz_1e21_V_per_m2": -0.174, "asymmetry": 0.61, "Vzz_axis": "towards a neighbouring F", "isotope": "7Li", "quadrupole_coupling_size_MHz": 0.168, "highest_NQR_line_MHz": 0.089}, "Ge": {"Vzz_1e21_V_per_m2": 0.75, "asymmetry": 0.74, "isotope": "73Ge", "quadrupole_coupling_size_MHz": 3.57, "highest_NQR_line_MHz": 0.568}, "F1": {"Vzz_1e21_V_per_m2": -2.02, "asymmetry": 0.12}, "F2": {"Vzz_1e21_V_per_m2": 14.7, "asymmetry": 0.07}, "F3": {"Vzz_1e21_V_per_m2": 12.8, "asymmetry": 0.02}, "F4": {"Vzz_1e21_V_per_m2": 14.3, "asymmetry": 0.07}, "F5": {"Vzz_1e21_V_per_m2": 12.2, "asymmetry": 0.22}}}, "ground_state": {"method": "r²SCAN", "program": "dft", "energy_above_hull_meV_per_atom": 72, "magnetic_order": "none"}, "run_times": {"this_property": ["r²SCAN single point with electric field gradients (11 atoms, 320 k-points): 31 s on 4 vCPUs (Intel Xeon)."]}}